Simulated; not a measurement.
{"formula": "YAg2ScSe4", "space_group": "P2/m", "property": "phonon spectrum", "method": {"name": "harmonic phonons by finite displacements in r²SCAN", "program": "Our DFT code for the forces and phonopy 4.13 for the dynamical matrices, with our own scripts for the force constants, their interpolation and the sums", "known_error": "In our tests of r²SCAN, 11 of 136 crystals with a measured structure had an imaginary mode, and in 7 crystals whose lowest mode was at 20i to 73i cm⁻¹, VASP's lay within 9 cm⁻¹ of it. Those tests had phonopy's usual interpolation, and not this one, which hasn't been tested against measurement. It's least sure for the softest sound waves, which it can make too stiff or too soft, above all in layers, chains or molecules."}, "notes": ["The force constants are from frozen waves at 8 distinct wavevectors, on a superlattice that is at least 8 Å across.", "The LO–TO splitting is from Born charges and ε∞ found by perturbation theory in our DFT code with r²SCAN.", "The optical frequencies at Γ are without the shift of the longitudinal modes.", "The zone's boundary is listed only where a wave doubles the cell.", "A negative frequency is an imaginary one.", "Wavevectors q are in the reciprocal axes of the conventional cell.", "The remaining notes are on the crystal's structure and ground state.", "r²SCAN puts Cu's and Ag's filled d levels too high, so such a compound's gap is typically 0.6 to 1.1 eV too narrow, and can close."], "caution": "Some of these results are doubtful; see the notes after them.", "values": {"has_imaginary_modes": true, "most_imaginary_frequency_cm-1": -13, "most_imaginary_at": "q = (1/2, 1/2, 1/2)", "highest_frequency_cm-1": 254, "optical_frequencies_at_gamma_cm-1": [9, 32, 36, 48, 52, 67, 81, 92, 101, 104, 117, 130, 133, 137, 154, 158, 164, 174, 180, 218, 232], "highest_longitudinal_frequency_at_gamma_cm-1": 254, "frequencies_at_zone_boundary_cm-1": {"q = (1/2, 1/2, 1/2)": [-13, 10, 27, 31, 46, 56, 76, 81, 86, 93, 99, 100, 124, 125, 129, 133, 145, 157, 166, 173, 180, 182, 230, 233], "q = (0, 1/2, 0)": [14, 27, 31, 41, 44, 57, 75, 79, 99, 105, 110, 124, 126, 128, 131, 149, 154, 154, 168, 172, 184, 186, 204, 218], "q = (1/2, 0, 0)": [16, 20, 28, 34, 40, 47, 61, 69, 75, 80, 83, 108, 109, 114, 134, 141, 143, 154, 154, 157, 175, 175, 220, 254], "q = (1/2, 0, 1/2)": [26, 29, 30, 34, 34, 44, 71, 73, 78, 79, 101, 101, 107, 133, 138, 141, 151, 152, 158, 164, 182, 200, 209, 221], "q = (0, 1/2, 1/2)": [27, 36, 39, 45, 60, 69, 71, 76, 79, 84, 111, 113, 114, 123, 144, 145, 152, 154, 162, 172, 180, 181, 217, 217], "q = (1/2, 1/2, 0)": [29, 40, 41, 45, 45, 55, 59, 69, 101, 107, 111, 112, 122, 122, 146, 149, 157, 159, 166, 174, 189, 192, 193, 205], "q = (0, 0, 1/2)": [32, 33, 42, 45, 46, 47, 54, 56, 58, 60, 104, 108, 109, 128, 135, 141, 153, 155, 156, 165, 168, 188, 225, 251]}, "dispersion_cm-1": {"(ζ, 0, 0)": {"ζ = 0": [0, 0, 0, 10, 31, 37, 48, 52, 78, 89, 92, 101, 103, 117, 130, 133, 137, 154, 158, 164, 174, 180, 232, 254], "ζ = 1/8*": [8, 9, 17, 23, 32, 37, 50, 51, 78, 88, 89, 102, 104, 116, 132, 134, 137, 154, 157, 163, 174, 179, 230, 254], "ζ = 1/4*": [14, 15, 26, 34, 38, 45, 49, 54, 78, 85, 87, 105, 106, 115, 136, 136, 137, 154, 156, 161, 174, 178, 226, 254], "ζ = 3/8*": [17, 18, 29, 34, 38, 47, 59, 61, 77, 81, 85, 108, 108, 114, 135, 140, 141, 154, 155, 159, 174, 176, 222, 254], "ζ = 1/2": [16, 20, 28, 34, 40, 47, 61, 69, 75, 80, 83, 108, 109, 114, 134, 141, 143, 154, 154, 157, 175, 175, 220, 254]}, "(0, ζ, 0)": {"ζ = 0": [0, 0, 0, 9, 33, 36, 48, 57, 67, 81, 92, 101, 103, 117, 130, 133, 152, 154, 164, 174, 180, 218, 232, 237], "ζ = 1/8*": [13, 19, 24, 37, 41, 46, 48, 63, 66, 74, 98, 107, 107, 118, 132, 137, 158, 158, 161, 172, 178, 211, 224, 236], "ζ = 1/4*": [18, 30, 43, 43, 47, 49, 57, 62, 68, 99, 107, 109, 122, 125, 139, 140, 153, 164, 165, 169, 181, 193, 206, 232], "ζ = 3/8*": [17, 30, 38, 42, 44, 57, 65, 69, 86, 106, 115, 123, 125, 133, 135, 148, 151, 157, 164, 174, 180, 192, 195, 225], "ζ = 1/2": [14, 27, 31, 41, 44, 57, 75, 79, 99, 105, 110, 124, 126, 128, 131, 149, 154, 154, 168, 172, 184, 186, 204, 218]}, "(0, 0, ζ)": {"ζ = 0": [0, 0, 0, 10, 31, 41, 50, 52, 69, 81, 92, 101, 103, 124, 130, 133, 137, 158, 164, 173, 180, 209, 224, 250], "ζ = 1/8*": [10, 15, 17, 25, 32, 42, 51, 51, 68, 78, 88, 102, 107, 125, 133, 134, 137, 157, 163, 172, 178, 208, 224, 250], "ζ = 1/4*": [21, 28, 28, 34, 38, 48, 49, 58, 67, 72, 80, 105, 114, 126, 136, 137, 141, 157, 159, 169, 173, 202, 224, 250], "ζ = 3/8*": [30, 32, 36, 43, 43, 48, 50, 55, 64, 70, 87, 108, 117, 126, 135, 140, 149, 155, 157, 167, 168, 194, 225, 251], "ζ = 1/2": [32, 33, 42, 45, 46, 47, 54, 56, 58, 60, 104, 108, 109, 128, 135, 141, 153, 155, 156, 165, 168, 188, 225, 251]}}, "density_of_states": {"bin_width_cm-1": 20, "percent_of_modes": [1, 13, 13, 10, 5, 11, 9, 12, 13, 4, 4, 4, 1], "percent_imaginary": "<0.1"}, "mean_frequency_cm-1": null, "zero_point_energy_meV_per_atom": null, "vibrational_entropy_J_per_K_mol_atoms": null, "isochoric_heat_capacity_J_per_K_mol_atoms": null}, "structure": {"cell": {"a": 6.958, "b": 4.046, "c": 7.006, "beta": 110.24}, "sites": [["Ag", "1a", 0, 0, 0], ["Ag", "1f", 0, 0.5, 0.5], ["Y", "1e", 0.5, 0.5, 0], ["Sc", "1g", 0.5, 0, 0.5], ["Se", "2m", 0.2606, 0, 0.7401], ["Se", "2n", 0.2645, 0.5, 0.2625]], "relaxed_in": "r²SCAN", "starting_structure": "a calculated one from the Alexandria database"}, "ground_state": {"method": "r²SCAN", "program": "our DFT code", "energy_above_hull_meV_per_atom": 49, "magnetic_order": "none"}, "notes_on_the_results": {"notes": ["For the interpolation, each force constant, apart from the dipoles' part, which is summed by Ewald's method, is shared among its pair's periodic images, with weights that fall as the seventh power of their distance, and the shares are then adjusted to meet Born and Huang's conditions of rotational invariance and zero stress. That leaves the modes at the superlattice's own wavevectors as they were calculated.", "There are imaginary modes at 1 of the 8 wavevectors that were calculated. The lowest calculated mode is 13i cm⁻¹ at q = (1/2, 1/2, 1/2). It has 58% of its kinetic energy on Ag, 21% on Y and 21% on Se. Ag moves furthest. So the crystal would probably distort at 0 K, unless zero-point motion prevents it. Heat can make such a structure stable, which harmonic phonons can't show.", "The sums over the modes don't count as values, since they need every mode to be real. With every imaginary mode taken as a real one of the same size, the sums over the zone give a mean frequency of 113 cm⁻¹, a zero-point energy of 21.0 meV per atom, and at 298 K an entropy of 45.0 and a heat capacity of 24.2 J/(K·mol of atoms).", "The dispersion's lines are in the reciprocal axes of the conventional cell, and run from Γ up to the wave that doubles the primitive cell. A point with * is interpolated, which is least sure for the lowest branches, and can make a real mode imaginary, or an imaginary one real. At ζ = 0 the longitudinal modes have their shift for that direction. On a superlattice under 10 Å across, a low mode with * can be off by half or more, as one was in our test of HfVGe."]}, "run_times": {"this_property": ["Our DFT code, r²SCAN single point, 25 runs (8 atoms, 128 k-points): 19 to 84 s each on 4 vCPUs, summing to 17 min.", "Our DFT code, r²SCAN single point, 53 runs (16 atoms): from 11 s to 29 s (both of those: 64 k-points) on 16 vCPUs, summing to 17 min.", "Our DFT code, r²SCAN DFPT permittivity and Born charges with their ground state (8 atoms, 80 k-points, 288-point k-mesh for the density and further k-points of its own for the field's response): 80 s on 16 vCPUs (AMD EPYC).", "phonopy, phonon spectrum and thermal properties from given force constants (8 atoms): 2 s on 4 vCPUs (AMD EPYC).", "phonopy, phonon spectrum and thermal properties from given force constants (8 atoms): 10 s on 1 vCPU (Intel Xeon).", "phonopy, phonon density of states from given force constants (8 atoms): 3 s on 1 vCPU (Intel Xeon).", "phonopy, phonon dispersion from given force constants (8 atoms): 1 s on 1 vCPU (Intel Xeon).", "Together these used 5.9 vCPU-hours."]}}